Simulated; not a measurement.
{"formula": "Cu2NiTe3", "space_group": "P2_1/m", "property": "Bader charges", "method": {"name": "r²SCAN+rVV10, with Bader's analysis of the density", "program": "our DFT code", "known_error": "In our tests on over 100 crystals, our DFT code's and VASP's mean charges of an element differed by 0.01 e in the median, and by about 0.3 e at most, in perchlorates, where our DFT code's match a calculation with all the electrons."}, "notes": ["Sites are numbered by element in the order of the structure's list, and are given only where an element's atoms differ by 0.05 e or more.", "A Bader charge is not an oxidation state: in a salt it's usually smaller, and in an alloy it also counts how the atoms share the space.", "Our own script averages the atoms' charges, and gives any maximum of the density on a bond between two like atoms of a non-metal or metalloid to those atoms.", "Electrons between the atoms, as in an electride, count as an atom's unless the density has a maximum there.", "The values leave out spin–orbit coupling."], "values": {"mean_charges_e": {"Cu": 0.21, "Ni": -0.03, "Te": -0.13}, "charges_of_unlike_sites_e": {"Cu1": 0.18, "Cu2": 0.24, "Te1": -0.22, "Te2": -0.01, "Te3": -0.15}, "mean_basin_volumes_Å3": {"Cu": 13.0, "Ni": 12.0, "Te": 30.3}}, "structure": {"cell": {"a": 7.405, "b": 3.737, "c": 9.737, "beta": 106.89}, "sites": [["Cu", "2e", 0.1065, 0.25, 0.0885], ["Cu", "2e", 0.6951, 0.25, 0.7113], ["Ni", "2e", 0.5421, 0.25, 0.4277], ["Te", "2e", 0.0669, 0.25, 0.8157], ["Te", "2e", 0.2326, 0.25, 0.4931], ["Te", "2e", 0.466, 0.25, 0.1627]], "relaxed_in": "r²SCAN+rVV10", "starting_structure": "a calculated one from the Open Quantum Materials Database"}, "ground_state": {"method": "r²SCAN+rVV10", "program": "our DFT code", "energy_above_hull_meV_per_atom": 79, "magnetic_order": "none"}, "run_times": {"this_property": ["Our DFT code, r²SCAN+rVV10 single point with Bader charges (12 atoms, 336 k-points): 20 s on 16 vCPUs (AMD EPYC)."]}}